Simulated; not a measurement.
{"formula": "C12H13Br2OP", "space_group": "Cc", "property": "band gap", "method": {"name": "HSE06, without phonons or spin–orbit coupling, but for the values that name the coupling", "program": "dft", "known_error": "In our tests on crystals of molecules or rare-gas atoms, HSE06's gap was 2 to 4.6 eV narrower than our G₀W₀'s and 3.8 narrower than one measured band gap, though 0.3 above one edge of absorption."}, "notes": ["HSE06's band edges were sought on its k-mesh, at points where the ground state's bands lie at or near their edges, and where its own levels pointed to a narrower gap. So a place that symmetry doesn't fix is usually taken from those bands, and is only rough.", "Coordinates of k are in the reciprocal axes of the conventional cell."], "structure": {"cell": {"a": 13.639, "b": 9.799, "c": 10.915, "beta": 119.9}, "sites": [["C", "4a", 0, 0.0353, 0], ["C", "4a", 0.0145, 0.1751, 0.9939], ["C", "4a", 0.1457, 0.3828, 0.6961], ["C", "4a", 0.1732, 0.1604, 0.8299], ["C", "4a", 0.1926, 0.2419, 0.7291], ["C", "4a", 0.2513, 0.2013, 0.6653], ["C", "4a", 0.2601, 0.3035, 0.5707], ["C", "4a", 0.3062, 0.0664, 0.6806], ["C", "4a", 0.3415, 0.4592, 0.2624], ["C", "4a", 0.3569, 0.3187, 0.2567], ["C", "4a", 0.4138, 0.4677, 0.8847], ["C", "4a", 0.4433, 0.2519, 0.3722], ["H", "4a", 0.0561, 0.0221, 0.594], ["H", "4a", 0.0832, 0.2283, 0.0819], ["H", "4a", 0.2023, 0.2178, 0.9279], ["H", "4a", 0.0825, 0.145, 0.7879], ["H", "4a", 0.1523, 0.4365, 0.7875], ["H", "4a", 0.214, 0.0609, 0.8526], ["H", "4a", 0.2905, -0.0045, 0.7457], ["H", "4a", 0.3004, 0.2629, 0.1615], ["H", "4a", 0.3412, 0.3051, 0.5739], ["H", "4a", 0.2747, 0.0206, 0.5762], ["H", "4a", 0.3977, 0.078, 0.7269], ["H", "4a", 0.4039, 0.3587, 0.891], ["H", "4a", 0.4581, 0.1439, 0.3681], ["P", "4a", 0.219, 0.4667, 0.6143], ["O", "4a", 0.1571, 0.4348, -0.0026], ["Br", "4a", 0.1503, 0.2573, 0.368], ["Br", "4a", 0.4792, 0.1191, 0.062]], "relaxed_in": "r²SCAN+rVV10", "starting_structure": "a measured one from the Crystallography Open Database"}, "values": {"band_gap_eV": 4.53, "gap_type": "direct", "valence_top_at": "near k = (0, 0.13, 0)", "conduction_bottom_at": "near k = (0, 0.13, 0)", "least_direct_gap_eV": 4.53, "band_gap_with_spin_orbit_eV": 4.5}, "ground_state": {"method": "r²SCAN+rVV10", "program": "dft", "energy_above_hull_meV_per_atom": 165, "band_gap_eV": 3.68, "magnetic_order": "none"}, "notes_on_the_results": {"notes": ["The gap with spin–orbit coupling is HSE06's, less the 0.03 eV that the coupling takes from the gap in r²SCAN on this structure."]}, "run_times": {"this_property": ["HSE06 single point with band energies (58 atoms, 12 k-points, bands at 5 k-points): 35 s on 16 vCPUs (AMD EPYC).", "r²SCAN single point, 2 runs (58 atoms): 8 s (18 k-points) and 19 s (64 k-points) on 16 vCPUs (AMD EPYC).", "r²SCAN single point with band energies, 3 runs (58 atoms, 18 k-points): from 23 s (bands at 6 k-points) to 57 s (bands at 17 k-points) on 16 vCPUs, summing to 1.9 min.", "r²SCAN+SOC single point with band energies (58 atoms, 18 k-points, with a search for the band edges over many further k-points): 78 s on 16 vCPUs (AMD EPYC).", "Together these used 67 vCPU-minutes.", "Of these, the runs added for a study of the band edges with spin–orbit coupling (methods run: r²SCAN, r²SCAN+SOC) used 58 vCPU-minutes.", "A calculation may also rest on runs that weren't added for it."]}}